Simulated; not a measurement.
{"formula": "TiPd7Cu4", "space_group": "P-3m1", "property": "orbital make-up of the electronic states", "method": {"name": "r²SCAN, with Löwdin's projections of the states", "program": "our DFT code", "known_error": "In our tests on 61 crystals, our DFT code and VASP agreed within 0.05 eV on a centre and 1 point on a share nine times in ten, but another choice of orbitals often changes a share by 10 to 60% of itself, and typically moves a centre by 0.1 eV, or by 0.3 for an early metal's d and 0.7 for a metal's p."}, "notes": ["Our DFT code projects the states on free atoms' orbitals, made orthogonal by Löwdin's method, and our own script averages over energy, so counts and shares are approximate.", "A shell's centre is the mean energy of the middle 80% of its filled states, over all its element's atoms, and its marks are the means around their 10% and 90% points. Its count includes its share of the bonds, so a formally empty shell has one too.", "Energies are from the Fermi level, and states are counted down to −12 eV, or −17 for Ti 3d. A shell may have gaps between its marks, so its centre is a mean and needn't be a level. Weight in a distant band can pull a mark far out, and the centre too.", "Densities of states are of both spins, and are converged to about 5%, except beside narrow peaks and in dips. Those at the Fermi level are averaged over about 0.1 eV, so beside a steep edge they take in its tail.", "The rest of the states lies in shells that aren't named, such as most elements' outer s, or in no orbital, as between the atoms. Most metals' empty p shells aren't projected on, so their neighbours' counts and shares take in part of that weight."], "values": {"filled_shells": {"Ti 3d": {"electrons_per_atom": 2.7, "centre_eV": -3.05, "lower_mark_eV": -5.2, "upper_mark_eV": -0.4}, "Pd 4d": {"electrons_per_atom": 9.4, "centre_eV": -2.88, "lower_mark_eV": -4.8, "upper_mark_eV": -0.8}, "Cu 3d": {"electrons_per_atom": 9.8, "centre_eV": -2.29, "lower_mark_eV": -4.0, "upper_mark_eV": -1.1}}, "states_at_the_fermi_level_per_eV_per_atom": 0.47, "mean_states_per_eV_per_atom_in_ranges_from_the_fermi_level": {"−1.5 to 0 eV": 1.46, "−0.3 to 0 eV": 0.56, "0 to 0.3 eV": 0.47, "0 to 1.5 eV": 0.55}, "shares_at_the_fermi_level_percent": {"Pd 4d": 41, "Ti 3d": 19, "Cu 3d": 11, "the rest": 29}, "states_at_the_fermi_level_per_eV_per_atom_of_its_element": {"Ti 3d": 1.04, "Pd 4d": 0.33, "Cu 3d": 0.16}}, "structure": {"cell": {"a": 4.285, "c": 10.487}, "sites": [["Ti", "1a", 0, 0, 0], ["Pd", "1b", 0, 0, 0.5], ["Pd", "2c", 0, 0, 0.2374], ["Pd", "2d", "1/3", "2/3", 0.0828], ["Pd", "2d", "1/3", "2/3", 0.3486], ["Cu", "2d", "1/3", "2/3", 0.5922], ["Cu", "2d", "1/3", "2/3", 0.829]], "relaxed_in": "r²SCAN", "starting_structure": "a calculated one from the Alexandria database"}, "ground_state": {"method": "r²SCAN", "program": "our DFT code", "energy_above_hull_meV_per_atom": 73, "magnetic_order": "none"}, "notes_on_the_results": {"notes": ["Within 1.5 eV of the Fermi level the density of states, per eV and atom and averaged over about 0.1 eV, is highest (3.21) at the lower end of that range. Within 1.5 eV of the Fermi level it is lowest (0.34) at +0.50 eV."]}, "run_times": {"this_property": ["Our DFT code, r²SCAN single point with density of states (12 atoms, 400 k-points, 2,268-point k-mesh for the density of states): 62 s on 16 vCPUs (Intel Xeon)."]}}